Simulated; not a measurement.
{"formula": "Hf2ZrInB", "space_group": "P4/mmm", "property": "orbital make-up of the electronic states", "method": {"name": "r²SCAN, with Löwdin's projections of the states", "program": "our DFT code", "known_error": "In our tests on 61 crystals, our DFT code and VASP agreed within 0.05 eV on a centre and 1 point on a share nine times in ten, but another choice of orbitals often changes a share by 10 to 60% of itself, and typically moves a centre by 0.1 eV, or by 0.3 for an early metal's d and 0.7 for a metal's p."}, "notes": ["Our DFT code projects the states on free atoms' orbitals, made orthogonal by Löwdin's method, and our own script averages over energy, so counts and shares are approximate.", "A shell's centre is the mean energy of the middle 80% of its filled states, over all its element's atoms, and its marks are the means around their 10% and 90% points. Its count includes its share of the bonds, so a formally empty shell has one too.", "Energies are from the Fermi level, and states are counted down to −17 eV. A shell may have gaps between its marks, so its centre is a mean and needn't be a level. Weight in a distant band can pull a mark far out, and the centre too.", "Densities of states are of both spins, and are converged to about 5%, except beside narrow peaks and in dips. Those at the Fermi level are averaged over about 0.1 eV, so beside a steep edge they take in its tail.", "The rest of the states lies in shells that aren't named, such as most elements' outer s, or in no orbital, as between the atoms. Most metals' empty p shells aren't projected on, so their neighbours' counts and shares take in part of that weight.", "These states are calculated without spin–orbit coupling, which would split Hf 5d and In 5p."], "values": {"filled_shells": {"Hf 5d": {"electrons_per_atom": 2.9, "centre_eV": -2.27, "lower_mark_eV": -5.8, "upper_mark_eV": -0.5}, "Zr 4d": {"electrons_per_atom": 3.0, "centre_eV": -2.18, "lower_mark_eV": -5.6, "upper_mark_eV": -0.4}, "In 5s": {"electrons_per_atom": 1.1, "centre_eV": -6.22, "lower_mark_eV": -7.0, "upper_mark_eV": -4.4}, "In 5p": {"electrons_per_atom": 2.6, "centre_eV": -2.27, "lower_mark_eV": -4.6, "upper_mark_eV": -1.5}, "B 2p": {"electrons_per_atom": 2.6, "centre_eV": -2.64, "lower_mark_eV": -4.8, "upper_mark_eV": -1.1}}, "states_at_the_fermi_level_per_eV_per_atom": 0.49, "mean_states_per_eV_per_atom_in_ranges_from_the_fermi_level": {"−1.5 to 0 eV": 0.41, "−0.3 to 0 eV": 0.47, "0 to 0.3 eV": 0.49, "0 to 1.5 eV": 0.76}, "shares_at_the_fermi_level_percent": {"Hf 5d": 61, "Zr 4d": 31, "B 2p": 3, "In 5p": 1, "the rest": 4}, "states_at_the_fermi_level_per_eV_per_atom_of_its_element": {"Hf 5d": 0.74, "Zr 4d": 0.77, "In 5s": 0.001, "In 5p": 0.015, "B 2p": 0.083}}, "structure": {"cell": {"a": 4.589, "c": 4.649}, "sites": [["Hf", "2e", 0, 0.5, 0.5], ["Zr", "1a", 0, 0, 0], ["In", "1c", 0.5, 0.5, 0], ["B", "1b", 0, 0, 0.5]], "relaxed_in": "r²SCAN", "starting_structure": "a calculated one from the Alexandria database"}, "ground_state": {"method": "r²SCAN", "program": "our DFT code", "energy_above_hull_meV_per_atom": 34, "magnetic_order": "none"}, "notes_on_the_results": {"notes": ["Within 1.5 eV of the Fermi level the density of states, per eV and atom and averaged over about 0.1 eV, is highest (1.73) at +1.25 eV. Within 1.5 eV of the Fermi level it is lowest (0.19) at −1.05 eV."]}, "run_times": {"this_property": ["Our DFT code, r²SCAN single point with density of states (5 atoms, 8×8×8 k-mesh, 14×14×14 k-mesh for the density of states): 30 s on 4 vCPUs (AMD EPYC)."]}}